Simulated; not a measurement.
{"step": "cyclo[C(CCH)CCHCHCHCH]* → cyclo[C(C)CCHCHCHCH]* + CH*", "covered_by": "O*, 12 in the cell, or 10.7 a nm²", "face": "Mo(110)", "about": "Part of a network of reactions for the thermal atomic layer deposition of Mo on itself. The slab was cut from the crystal at rev-vdW-DF2's lattice (a = 3.149 Å), and is 6.7 Å thick, with its lowest 50% of atoms held. In rev-vdW-DF2's tests of this slab with Cl, CO and an adatom, a finer k-mesh than the energies' moved an energy of adsorption by up to 0.03 eV (1.5%), a wider cell (where the site was the same) by 0.02 eV (0.8%), and more held layers by 0.02 eV (0.9%), where the percentages are of those energies' mean size. ", "method": "Plane-wave PAW DFT in our DFT code. rev-vdW-DF2 made the structures and vibrations, from starts that learned potentials proposed, and r²SCAN+rVV10, optB88-vdW and RPBE are single points on those structures. optB88-vdW is close kin to rev-vdW-DF2, so their agreement shows little. RPBE has no dispersion, so it binds large fragments too weakly, to the slab and to each other. A star marks what is adsorbed. Energies are electronic, with no zero-point energy unless they say so. PET-MAD ran with D3 dispersion. The slab is Mo64, with its lowest 32 atoms held, in a cell of 1.12 nm² by 25 Å, with a dipole correction. Its k-mesh is 2×2 shifted for structures and 3×3 for energies, which are extrapolated from a Gaussian smearing of 0.2 eV. Each energy had a search for lower electronic states. rev-vdW-DF2's also tested for a magnet, and the other methods have spin only where it found one. In a bond or a structure the slab's atoms are marked (s) and the layer's (l), and z is from the slab's highest atom under the layer alone. Atoms count as bonded within 1.22 times the sum of their covalent radii plus 0.1 Å, and hollows of different stacking aren't told apart. Wavenumbers are with the slab held still, so by the reduced mass the stretch of a bond to one of its atoms is too low, by up to about half where that atom is much the lighter. The layer is held still too, so the stretch of a heavy atom's bond to one of its light atoms can be several times too low. The layer's copies are spectators, and whatever the equation names is added to them. Every structure has that same count, which stay whole on the slab but are arranged anew, and its energy is taken against the layer alone, as its own search arranged it, which needn't be the lowest way. What is added can squeeze the spectators into the rest of a small cell, which can cost more than on a wide face at this coverage. Only a metal atom that is added, bare or in a complex, may bond to spectators, and not if one of its ligands is their like. Any other bond to one counts as another species, and so as another step. Whether such a layer would form, or last at a process's temperature, isn't tested here. Each reactant and product is at its lowest found, in a cell of its own with the whole layer.", "the_layer_alone_in_rev-vdW-DF2": {"copies_by_their_bonds": {"O to 3 Mo": 11, "O to 4 Mo": 1}}, "search": "The learned potential PET-MAD began 18 scans and 40 guesses with the bonds half made, tried tops in 64 further arrangements of the spectators, and refined the lowest. DFT tried 2 of its lowest paths, and a lower one may exist. Moves between sites, of the spectators too, are taken to be faster than the step.", "known_errors": ["Against 15 barriers of small molecules on Ru, Rh, Ir and NiAl, derived from measurements (three are those of functionals that match molecular beams, one of them RPBE), the mean absolute error was 0.41 eV (46% of the mean size) in rev-vdW-DF2, 0.50 (55%) in r²SCAN+rVV10, 0.35 (39%) in optB88-vdW and 0.16 (18%) in RPBE. On average rev-vdW-DF2 put the 7 from the gas 0.56 eV (77%) too low, the 5 splittings on the surface 0.29 eV (31%) too low and the 3 recombinations 0.28 eV (22%) too high. In rev-vdW-DF2, 29 differences between them of over 0.2 eV (0.87 on average) were 58% off, and 86% had the right sign. So rev-vdW-DF2 missed our pass mark (0.2 eV and 25%, with differences under 50% off and 85% right in sign). RPBE met it. Trends between faces are barely tested. No measured case had a halogen, a precursor or a large ligand, or was on Mo or a silicide.", "That check is of clean faces. Among spectators only two values were checked, water's binding among O on Ru and CO's barrier to burning among O on Rh (with 0.44 of a layer, against the measured 0.5), and the mean absolute error was 0.18 eV (20% of the mean size) in rev-vdW-DF2, 0.33 (37%) in r²SCAN+rVV10, 0.18 (21%) in optB88-vdW and 0.27 (30%) in RPBE. These are too few for a pass.", "A lower arrangement may exist. A fragment that is no step's reactant has seldom had such a start.", "Of 161 random states and tops on covered faces, a search twice as long from another seed found one lower by over 0.1 eV for 29 (18%), by 1.12 eV at most, and only a higher one for 25. It found one for 1 of the 2 that had none.", "In 14 random cases with no spin in the narrower cells, VASP's r²SCAN+rVV10 gave the saddles' heights over their two ends within 0.008 eV of this program's on average (1.0% of their mean size), and 0.04 eV at worst."], "outcome": "The top is a saddle that was converged on DFT's forces, with a negative curvature along its mode. DFT relaxations from its two sides gave the structures before and after it. Those could stop at 0.05 eV/Å, so either may be a shelf and no true minimum.", "top_above_the_reactants_eV": {"covered": {"rev-vdW-DF2": 1.4, "r²SCAN+rVV10": 1.46, "optB88-vdW": 1.41, "RPBE": 1.75, "range": "0.35 eV, 23% of their mean size (0.06 eV without RPBE)"}, "clean": {"rev-vdW-DF2": 1.12, "r²SCAN+rVV10": 1.16, "optB88-vdW": 1.12, "RPBE": 1.15}}, "top_above_the_products_eV": {"covered": {"rev-vdW-DF2": 1.56, "r²SCAN+rVV10": 1.61, "optB88-vdW": 1.48, "RPBE": 1.59, "range": "0.13 eV, 8% of their mean size (0.13 eV without RPBE)"}, "clean": {"rev-vdW-DF2": 1.17, "r²SCAN+rVV10": 1.28, "optB88-vdW": 1.2, "RPBE": 1.2}}, "reaction_energy_eV": {"covered": {"rev-vdW-DF2": -0.16, "r²SCAN+rVV10": -0.15, "optB88-vdW": -0.07, "RPBE": 0.17, "range": "0.33 eV, 240% of their mean size (0.09 eV without RPBE)", "signs": "differ, but only by RPBE's"}, "clean": {"rev-vdW-DF2": -0.04, "r²SCAN+rVV10": -0.11, "optB88-vdW": -0.08, "RPBE": -0.06}}, "rise_of_the_top_from_the_clean_face_eV": {"r²SCAN+rVV10": 2.3, "optB88-vdW": 1.95, "RPBE": 2.14, "signs": "agree"}, "rates": {"about": "By transition-state theory, at kT/h over the highest in free energy of the top and the two sides, with no tunnelling, diffusion or count of equivalent paths. Where two fragments meet, a constant is per site, and is to be multiplied by both coverages. The adsorbate's atoms vibrate harmonically on a rigid slab, with imaginary modes and those under 50 cm⁻¹ raised to that, which understates the entropy of what is loosely bound. They leave out the layer's own vibrations and the entropy of its arrangements.", "°C": [200, 300, 400], "forward": {"rev-vdW-DF2_zero_point_change_to_the_top_eV": -0.06, "rev-vdW-DF2_prefactor_over_the_top_at_300_°C_per_s": "3.8e+12", "log10_rate_constant_per_s": {"rev-vdW-DF2": [-1.7, 0.8, 2.6], "r²SCAN+rVV10": [-2.4, 0.2, 2.1], "optB88-vdW": [-1.8, 0.7, 2.5], "RPBE": [-5.5, -2.3, -0.1], "range": [3.8, 3.1, 2.7], "range_without_RPBE": [0.7, 0.6, 0.5]}}, "backward": {"rev-vdW-DF2_zero_point_change_to_the_top_eV": 0.0, "rev-vdW-DF2_prefactor_over_the_top_at_300_°C_per_s": "5.4e+12", "log10_rate_constant_per_s": {"rev-vdW-DF2": [-3.8, -0.9, 1.1], "r²SCAN+rVV10": [-4.4, -1.4, 0.7], "optB88-vdW": [-3.0, -0.2, 1.7], "RPBE": [-4.1, -1.2, 0.9], "range": [1.4, 1.2, 1.0], "range_without_RPBE": [1.4, 1.2, 1.0]}}}, "in_rev-vdW-DF2": {"apart": {"cyclo[C(CCH)CCHCHCHCH]*": "C to 3 Mo (×2); C to 1 Mo (×2)", "CH*": "C to 4 Mo", "cyclo[C(C)CCHCHCHCH]*": "C to 4 Mo; C to 2 Mo; C to 3 Mo"}, "along_the_path": {"before": {"eV_against_the_top_on_the_structures_mesh": -0.41, "parting_C1–C3_Å": 1.5, "bonded": "C to 4 Mo; C to 3 Mo; C to 1 Mo; C to 2 Mo"}, "top": {"eV_against_the_top_on_the_structures_mesh": 0.0, "parting_C1–C3_Å": 2.02, "bonded": "C to 4 Mo; C to 3 Mo; C to 1 Mo; C to 2 Mo"}, "after": {"eV_against_the_top_on_the_structures_mesh": -0.2, "parting_C1–C3_Å": 2.48, "bonded": "C to 4 Mo; C to 3 Mo; C to 1 Mo; C to 2 Mo"}}, "at_the_top": {"bonds_to_the_slab_Å": {"C1–Mo(s)": [2.19, 2.19, 2.21, 2.25], "C3–Mo(s)": [2.02, 2.04, 2.21], "C4–Mo(s)": [2.56], "C5–Mo(s)": [2.27, 2.42]}, "own_bonds_Å": {"C3–C4": 1.44, "C4–C5": 1.45, "C5–C6": 1.42, "C6–C8": 1.39, "C8–C10": 1.41, "C4–C12": 1.41, "C10–C12": 1.38}, "bader_charge_e": -1.63, "bader_charges_e": {"C1": -0.79, "C3": -0.71, "C4": -0.02, "C5": -0.4, "C6": -0.0, "C8": -0.0, "C10": 0.01, "C12": 0.01}, "work_function_eV": {"the_layer_alone": 5.94, "with_it": 5.04}, "wavenumbers_cm-1": "244i 56 123 131 201 244 285 401 425 463 502 530 581 610 626 697 734 785 840 870 944 947 957 976 1032 1097 1158 1215 1257 1283 1399 1410 1512 1556 2959 3081 3090 3101 3123", "to_the_nearest_spectators_Å": ["H7–O(l) 2.34", "C1–O(l) 2.77", "C5–O(l) 2.79"], "structure_Å": "C1 0.00 0.00 0.99; H2 -0.08 -0.10 2.08; C3 1.91 0.64 1.10; C4 2.84 0.53 2.19; C5 4.10 -0.07 1.82; C6 5.10 -0.05 2.83; H7 6.07 -0.52 2.66; C8 4.87 0.52 4.07; H9 5.66 0.50 4.82; C10 3.64 1.13 4.38; H11 3.49 1.59 5.36; C12 2.63 1.15 3.44; H13 1.67 1.63 3.64; Mo(s) -0.87 -1.67 -0.13; Mo(s) -1.72 0.84 -0.12; Mo(s) 1.70 -0.98 -0.12; Mo(s) 0.69 1.84 0.03; Mo(s) 3.64 1.31 -0.11; Mo(s) 4.51 -1.18 -0.11; O(l) 7.68 0.20 1.11; O(l) 0.90 -2.62 0.85; O(l) 5.80 -2.16 1.08"}}, "run_times": ["a search for a fragment's layers with the learned potential PET-MAD (89 atoms): 1,288 s on 16 vCPUs (AMD EPYC).", "anneals by molecular dynamics, and relaxations with a learned potential, and not DFT (76 atoms): 125 s on one shared H100.", "relaxations with a learned potential, and not DFT (76 atoms): 2 s on one shared H100.", "rev-vdW-DF2 relaxation of a slab in our DFT code, 5 runs (76 atoms): 40 to 389 s each on 16 vCPUs (AMD EPYC, Intel Xeon).", "rev-vdW-DF2 single point on a slab in our DFT code, with a search for lower electronic states, 4 runs (76 to 89 atoms): 20 to 393 s each on 16 vCPUs (AMD EPYC).", "a search for a fragment's poses with the learned potential PET-MAD (77 atoms): 180 s on 16 vCPUs (AMD EPYC).", "a search for a step's saddles with the learned potential PET-MAD, 2 runs (77 to 89 atoms): 544 to 1,377 s each on 16 vCPUs (AMD EPYC).", "a search for a fragment's poses among spectators with the learned potential PET-MAD (89 atoms): 475 s on 16 vCPUs (AMD EPYC).", "rev-vdW-DF2 search for a saddle and its ends in our DFT code, with the learned potential PET-MAD choosing the steps (89 atoms): 2,020 s on 16 vCPUs (Intel Xeon).", "r²SCAN+rVV10 single point on a slab in our DFT code, with a search for lower electronic states, 2 runs (76 to 89 atoms): 150 to 867 s each on 16 vCPUs (AMD EPYC, Intel Xeon).", "optB88-vdW single point on a slab in our DFT code, with a search for lower electronic states, 2 runs (76 to 89 atoms): 68 to 70 s each on 16 vCPUs (AMD EPYC).", "RPBE single point on a slab in our DFT code, with a search for lower electronic states, 2 runs (76 to 89 atoms): 35 to 51 s each on 16 vCPUs (AMD EPYC).", "rev-vdW-DF2 force constants of an adsorbate by finite differences in our DFT code, 3 runs (89 atoms): 446 to 812 s each on 16 vCPUs (AMD EPYC, Intel Xeon)."]}